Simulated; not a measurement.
{"formula": "Na2Zn(SO4)2·4H2O", "space_group": "P2_1/c", "property": "a calculation that gave no result", "of": {"calculation": "Bader's analysis"}, "method": {"name": "Bader's analysis, for the crystal as relaxed in r²SCAN", "program": "dft"}, "notes": ["The remaining notes are on the crystal's structure and ground state.", "The gap in r²SCAN is typically 20 to 30% too narrow, by our tests."], "structure": {"cell": {"a": 5.468, "b": 8.221, "c": 11.028, "beta": 99.56}, "sites": [["Na", "4e", 0.1214, 0.0728, 0.3639], ["Zn", "2a", 0, 0, 0], ["H", "4e", 0.2205, 0.6375, 0.3421], ["H", "4e", 0.2372, 0.7231, 0.0125], ["H", "4e", 0.233, 0.0531, 0.8189], ["H", "4e", 0.3253, 0.6969, 0.6378], ["S", "4e", 0.3791, 0.213, 0.6369], ["O", "4e", 0.1226, 0.5364, 0.3349], ["O", "4e", 0.1755, 0.7155, 0.5773], ["O", "4e", 0.2145, 0.0839, 0.5795], ["O", "4e", 0.3224, 0.1297, 0.0729], ["O", "4e", 0.3569, 0.2291, 0.7695], ["O", "4e", 0.3563, 0.673, 0.8692]], "relaxed_in": "r²SCAN", "starting_structure": "a measured one from the Crystallography Open Database"}, "ground_state": {"method": "r²SCAN", "program": "dft", "energy_above_hull_meV_per_atom": 0, "magnetic_order": "none"}, "notes_on_the_results": {"notes": ["The DFT code has no result, since this run didn't finish."]}, "run_times": {"this_calculation": ["r²SCAN single point with Bader charges, stopped by an error, 3 runs (50 atoms, 90 k-points): 2.4 to 4.4 min each on 16 vCPUs (AMD EPYC), summing to 9.7 min."]}}